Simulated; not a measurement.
{"formula": "La2Pd4GaSi3", "space_group": "P-4m2", "property": "optical response and colour of a metal", "method": {"name": "r²SCAN", "program": "dft", "known_error": "In our tests on 21 metals, its reflectance near 633 nm missed the measured one by 4 percentage points in the median, but by 19 to 28 in copper, TiN and AuAl₂, and in an earlier test by 38 in VN."}, "notes": ["The spectrum is that of independent particles, without local fields or spin–orbit coupling. The free electrons' damping isn't calculated, but taken as 0.1 eV. The transitions between bands are smeared by 0.1 eV, and their lifetimes, which would smooth peaks and dips, are left out.", "A reflectance is a flat surface's at normal incidence, and the colour is that of its mirror reflection in daylight. They and ε are means over polarisations. The film is free-standing and has that mean ε, and the sunlight is AM1.5G. The sphere is far smaller than the wavelength, and a value for a range is a mean over photon energy.", "r²SCAN misplaces the f levels of La, so the transitions from or to them are unreliable.", "The lowest plasmon is taken as the first energy at which ε₁ rises through zero with an ε₂ under 2, or under 5 if that zero is sharp. The strongest peak of energy loss can lie far higher. Over 8 eV ε₁ often grazes zero, so the plasmon can be many eV wide, and another zero could have counted. Its energy hasn't been tested against measurement."], "values": {"unscreened_plasma_energy_of_free_electrons_eV": 4.32, "least_unscreened_plasma_energy_over_polarisations_eV": 2.92, "polarisation_of_plasmon_and_onset": "across c", "lowest_plasmon_eV": 13.89, "interband_onset_eV": null, "reflectance_percent": {"450 nm": 43, "550 nm": 49, "633 nm": 56, "650 nm": 56}, "permittivity_at_633_nm": {"ε1": -4.2, "ε2": 13}, "interband_ε2": {"0.5 eV": 90, "0.75 eV": 47, "1 eV": 27, "1.25 eV": 20, "1.5 eV": 16, "2 eV": 12, "3 eV": 6.9, "5 eV": 7.2}, "plasmonic_quality_−ε1/ε2_at_633_nm": 0.33, "colour_CIELAB": {"L*": 76, "a*": 3, "b*": 8, "C*": 9}, "sunlight_absorbed_by_an_opaque_piece_percent": 39, "daylight_through_a_10_nm_film_percent": 38, "width_of_hyperbolic_range_eV": 0.0, "absorption_of_a_small_sphere_in_water_um2_per_um3": {"400 to 700 nm": 27, "700 to 1350 nm": 6.4}, "mean_interband_ε2_from_800_to_2500_nm": 35}, "structure": {"cell": {"a": 4.308, "c": 10.036}, "sites": [["La", "2g", 0, 0.5, 0.2523], ["Pd", "1a", 0, 0, 0], ["Pd", "1b", 0.5, 0.5, 0], ["Pd", "2g", 0, 0.5, 0.6303], ["Ga", "1c", 0.5, 0.5, 0.5], ["Si", "1d", 0, 0, 0.5], ["Si", "2g", 0, 0.5, 0.875]], "relaxed_in": "r²SCAN", "starting_structure": "a calculated one from the Alexandria database"}, "ground_state": {"method": "r²SCAN", "program": "dft", "energy_above_hull_meV_per_atom": 9, "magnetic_order": "none"}, "notes_on_the_results": {"notes": ["The free electrons' plasma energy is 4.32 eV (4.9 across c and 2.9 along c). The plasmon is given for light polarised across c, where the crystal conducts best. That polarisation's ε₁ first rises through zero at 3.21 eV, but with an ε₂ of 5.9 that is too damped to count as a plasmon. The lowest zero that is sharp, or has little loss, is the plasmon at 13.89 eV.", "Up to 8 eV, the mean ε₂ of the transitions between bands has a local peak of 9.6 at 4.3 eV. For light polarised across c, the ε₂ of the transitions between bands is already over 1 at 0.3 eV, the lowest energy that is looked at, so no onset is given. A clear window, in which it stays under 1 just above the plasmon, is looked for only where the plasmon lies under 5 eV.", "At 633 nm, depending on the polarisation, it reflects 53% across c and 62% along c, a contrast of 8 points by the unrounded values.", "Between 0.5 and 5 eV, a small sphere of it in water absorbs with its most prominent peak at 3.12 eV, where its cross-section for each volume is 38 μm² per μm³ and ε is −0.72 + 6.2i for the polarisation that absorbs most. By 5 eV that cross-section has risen further, to 57. The sphere's plasmon needs ε₁ near −3.5 and a small ε₂.", "From 5.52 eV to 6.54 eV, ε₁ is negative for one polarisation and positive for another, and that is the widest of several such stretches. But to count as hyperbolic it has to be larger in size than ε₂ in both, and no such range is 0.05 eV wide. Within that stretch it comes nearest at 6.04 eV, where ε is 1.4 + 6.8i across c and −1.6 + 7.6i along c."]}, "run_times": {"this_property": ["r²SCAN single point with independent-particle optics (10 atoms, 294 k-points, 147-point k-mesh for the optics, 162 bands, k·p interpolation between the k-points): 1.8 min on 4 vCPUs (AMD EPYC)."]}}